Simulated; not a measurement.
{"molecule": "ZrCp(OH)", "what": "The cross section and rate for the ionisation of (cyclopentadienyl)(hydroxo)zirconium by electrons, with its polarisability, in the gas", "formula": "C5H6OZr", "ligands": {"Cp": "cyclopentadienyl", "OH": "hydroxo"}, "about": "Each species is calculated as one molecule in vacuum, in its lowest form found. Molecules are chosen to fill series, and some have never been made.", "series": ["The ions of MCp(OH), in the gas", "The ions of Zr(OH)X, in the gas", "The ions of ZrCpX, in the gas", "The ions of ZrCp₂₋ₙ(OH)ₙ, in the gas", "The ions of ZrCp(OH)ₙ, in the gas"], "method": {"structure": "The lowest form found of the neutral, a triplet, from starts that the learned potential OrbMol-v2 proposed. It was relaxed in ωB97X-D3(BJ), in PySCF.", "cross_section": "The binary-encounter-Bethe (BEB) model of Kim and Rudd (Phys. Rev. A 50, 3954), a formula with no fitted constant, on the binding and kinetic energies of Hartree–Fock orbitals from PySCF 2.15.1. Those are in def2-TZVP. The level with the largest share (100%) of the orbital that ωB97X-D3(BJ)'s ion lacks is moved to ωB97M-V's vertical ionisation energy, as is any that lies above that, and the others keep Hartree–Fock's energies, which are often too deep. The rates depend strongly on those levels, so they're rougher than the peak. It's the total over all the ions that a collision gives, but leaves out excitation followed by autoionisation. Orbitals of like energies are listed together. Atoms beyond Ne have that basis uncontracted, and SBKJC core potentials, after Huo and Kim (Chem. Phys. Lett. 319, 576). Ionisation from those cores is left out.", "on_G₀W₀'s_levels": "The same sum, on ωB97X-D3(BJ)'s orbitals in that basis, with their binding energies from PySCF's G₀W₀ (density-fitted, by analytic continuation), and with no level moved. Each estimates a band of the photoelectron spectrum, without spin–orbit coupling, though beyond about 20 eV a real band often breaks up into satellites. Levels that DFT puts deeper than 40 eV only keep DFT's energies, and are marked so. A level's make-up is Löwdin's, in the free atoms' orbitals. Each spin has levels of its own, which only roughly stand for the ion's multiplets.", "dipole_and_polarisability": "ωB97M-V without its VV10 term, in PySCF, with all electrons in x2c-TZVPPall and diffuse functions. The polarisability is the electronic part alone, from the dipole in small static fields."}, "checks_against_measurements": ["On 1 measured peak cross section of a transition metal's compound, BEB on Hartree–Fock's levels is off by 0.30 Å² (2.0%), but that is too few to judge. BEB on G₀W₀'s levels is off by 9.7%.", "The rates, and the cross sections away from the peak, aren't checked.", "On 23 measured first photoelectron bands of transition metals' compounds (mostly closed shells), G₀W₀ is off by a mean of 0.25 eV (2.6%) and at most 0.7 eV, which passes the limit of 5% that was set beforehand. Their deeper levels aren't checked.", "On 16 measured polarisabilities (of hydrides, halides, three metallocenes and OsO4), ωB97M-V is off by a mean of 0.31 Å³ (3.6%), which passes the limit of 6% that was set beforehand, as do its trends. It had no case like this one, so this counts as unchecked."], "vertical_ionisation_energy_eV": {"ωB97M-V": 5.66, "PBE0-D3(BJ)": 5.82, "r²SCAN-D4": 5.94, "B2GP-PLYP-D3(BJ)": 5.81, "CCSD(T)": 5.89}, "Hartree–Fock_orbitals_[binding_eV,kinetic_eV,electrons]": [[5.9, 20.2, 1, "moved to the ionisation energy"], [7.7, 36.4, 1], [9.2, 29.6, 4], [12.6, 54.0, 2], [12.9, 56.3, 2], [14.3, 28.6, 2], [14.5, 36.6, 4], [15.2, 34.1, 4], [17.5, 52.6, 2], [19.4, 26.1, 2], [20.3, 35.6, 4], [26.3, 41.3, 4], [31.7, 41.3, 2], [33.8, 70.8, 2], [38.7, 41.6, 2], [40.7, 40.6, 3], [41.4, 40.6, 1], [66.5, 27.7, 1], [68.0, 27.4, 1], [305.8, 435.9, 10], [558.1, 794.4, 2]], "BEB_cross_section_Å²": {"8 eV": 0.832, "10 eV": 1.87, "12 eV": 3.17, "15 eV": 5.06, "20 eV": 8.56, "30 eV": 13.4, "50 eV": 17.3, "70 eV": 18.0, "100 eV": 17.4, "200 eV": 13.7, "500 eV": 8.05, "1000 eV": 4.88}, "its_peak": {"eV": 71, "Å²": 18.0}, "BEB_rate_coefficient_for_Maxwellian_electrons_m³_per_s": {"kT = 2 eV": {"value": 2.3e-15, "with_the_methods'_highest_and_lowest_ionisation_energies": [2e-15, 2.3e-15]}, "kT = 3 eV": {"value": 9.9e-15, "with_the_methods'_highest_and_lowest_ionisation_energies": [9e-15, 9.9e-15]}, "kT = 5 eV": {"value": 4e-14, "with_the_methods'_highest_and_lowest_ionisation_energies": [3.8e-14, 4e-14]}, "kT = 10 eV": {"value": 1.5e-13, "with_the_methods'_highest_and_lowest_ionisation_energies": [1.5e-13, 1.5e-13]}}, "on_G₀W₀'s_levels": {"G₀W₀_levels_[binding_eV,kinetic_eV,electrons,make-up]": [[5.8, 21.8, 1, "50% Zr 5s, 46% Zr 4d"], [6.2, 35.9, 1, "90% Zr 4d"], [9.1, 32.5, 4, "86% C 2p"], [11.3, 54.9, 4, "85% O 2p"], [13.0, 31.4, 2, "82% C 2p"], [13.2, 37.1, 4, "78% C 2p"], [13.8, 34.8, 4, "70% C 2p, 26% H 1s"], [15.9, 53.0, 2, "61% O 2p"], [17.6, 26.5, 2, "55% C 2p, 30% H 1s"], [18.0, 36.4, 4, "48% C 2p, 25% C 2s"], [22.5, 42.0, 4, "54% C 2s, 29% C 2p"], [26.8, 42.1, 2, "59% C 2s, 21% C 2p"], [29.0, 72.1, 2, "67% O 2s"], [35.2, 40.8, 3, "96% Zr 4p"], [36.3, 40.4, 3, "96% Zr 4p"], [59.5, 27.7, 2, "97% Zr 4s", "DFT's"], [279.8, 435.4, 10, "99% C 1s", "DFT's"], [522.0, 793.8, 2, "100% O 1s", "DFT's"]], "BEB_cross_section_Å²": {"8 eV": 1.02, "10 eV": 2.2, "12 eV": 3.63, "15 eV": 6.15, "20 eV": 10.3, "30 eV": 15.8, "50 eV": 20.0, "70 eV": 20.6, "100 eV": 19.8, "200 eV": 15.5, "500 eV": 9.02, "1000 eV": 5.45}, "its_peak": {"eV": 68, "Å²": 20.6}, "BEB_rate_coefficient_for_Maxwellian_electrons_m³_per_s": {"kT = 2 eV": 2.7e-15, "kT = 3 eV": 1.2e-14, "kT = 5 eV": 4.7e-14, "kT = 10 eV": 1.8e-13}, "agreement": "Its first level, at 5.80 eV, is 2% above ωB97M-V's vertical ionisation energy. Its peak is 15% above that on Hartree–Fock's levels, and its rate at kT = 3 eV is 17% above theirs."}, "in_ωB97M-V": {"dipole_moment_D": 0.12, "mean_polarisability_Å³": 17.8}, "atoms_in_ωB97X-D3(BJ)_Å": "Zr 0.000 0.000 0.000; C -2.160 1.064 0.690; C -2.548 -0.031 -0.120; C -2.066 0.191 -1.431; C -1.375 1.434 -1.444; C -1.433 1.979 -0.125; H -2.398 1.193 1.746; H -3.109 -0.905 0.214; H -2.210 -0.472 -2.284; H -0.932 1.912 -2.318; H -1.049 2.950 0.187; O 1.792 -0.662 0.394; H 2.682 -0.954 0.580", "run_times": ["ωB97X-D3(BJ) relaxations of a neutral species, with its vibrations, and its single points in four functionals and with spin–orbit coupling, and its ions at that structure, its Hartree–Fock orbitals and its dipole in small fields, in PySCF (13 atoms): 1,433 s on 8 vCPUs (AMD EPYC).", "ωB97X-D3(BJ) single points of a neutral and its cation, with the neutral's Hartree–Fock orbitals and G0W0 levels, in PySCF (13 atoms): 191 s on 8 vCPUs (AMD EPYC)."]}